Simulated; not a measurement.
{"formula": "ZnSn0.375Ge0.625P2", "space_group": "I-42d", "property": "random alloy", "of": {"alloy": "ZnSn1-xGexP2", "x": 0.625}, "method": {"name": "r²SCAN on a special quasirandom cell of 128 atoms, at 0 K and without the entropy of mixing; the gap is HSE06's without spin–orbit coupling, self-consistent on one k-point, plus what a dense mesh adds in the end members, and with degenerate band edges averaged", "program": "The DFT code, and icet 4.0 for the arrangement", "known_error": "In our tests on 14 alloys of tetrahedral semiconductors, the gap (with spin–orbit coupling, where that was calculated) was on average 0.2 eV narrower than the measured one (mostly at low temperature); outside the nitrides the bowing was on average 0.1 eV off, and usually too small; and six alloys' interaction parameters lay on average 0.03 eV from those fitted to phase diagrams, usually above."}, "notes": ["A point with no name holds a band edge of an end member, and in the alloy may lie on a valley's slope.", "The distances are means over each shared site's 4 nearest atoms.", "The formation energy is relative to hcp Zn, diamond Ge, grey Sn and black P (measured enthalpies usually start from red P or else from white P, which lies higher).", "Our list of phases has no other structure of this formula, so none was compared.", "Coordinates of k are in the reciprocal axes of the conventional cell."], "structure": {"cell": {"a": 5.522, "c": 10.968}, "sites": [["Zn", "4a", 0, 0, 0], [{"Sn": 0.375, "Ge": 0.625}, "4b", 0, 0, 0.5], ["P", "8d", 0.2444, 0.25, 0.125]], "relaxed_in": "r²SCAN", "starting_structure": "one between the relaxed ZnSnP2 and ZnGeP2, both begun in the structure of ZnSnP2, which is a calculated one from the Materials Project"}, "values": {"band_gap_eV": 1.89, "band_gap_with_spin_orbit_eV": 1.88, "gap_type": "indirect", "valence_top_at": "Γ", "conduction_bottom_at": "near k = (0.14, 0, 1)", "least_direct_gap_eV": 1.99, "gaps_to_the_conduction_edge_at_other_points_eV": {"zone-boundary point k = (0.5, 0.5, 0)": 1.91, "near k = (0, 0, 0.66)": 2.09}, "bowing_at_this_x_eV": 0.15, "end_members_gaps_in_this_structure_eV": {"ZnSnP2": 1.68, "ZnGeP2": 1.89}, "mixing_energy_meV_per_atom": 9.6, "interaction_parameter_eV_per_shared_site": 0.163, "formation_energy_eV_per_atom": -0.275, "density_g_per_cm3": 4.31, "volume_Å3_per_atom": 20.9, "volume_above_vegards_law_percent": 0.1, "mean_nearest_neighbour_distances_Å": {"Sn–P": 2.5, "Ge–P": 2.35}}, "ground_state": {"method": "r²SCAN", "program": "dft", "energy_above_hull_meV_per_atom": 10}, "notes_on_the_results": {"notes": ["The bowing is of the gap from Γ to near k = (0.14, 0, 1), which is 1.98 eV in ZnSnP2 and 1.89 in ZnGeP2.", "The structure is the supercell's average, in ZnSnP2's symmetry, and the atoms lie up to 0.16 Å from its sites. A learned potential took the relaxation's first steps, and DFT finished it."]}, "run_times": {"this_property": ["r²SCAN single point, 7 runs (8 atoms): from 5 s (32 k-points) to 12 s (128 k-points) on 4 vCPUs, summing to 64 s.", "r²SCAN relaxation, 2 runs (8 atoms, 75 k-points, 5 steps): 8 to 11 s each on 4 vCPUs.", "r²SCAN relaxation (128 atoms, 2×2×2 k-mesh, 4 steps): 2.5 min on 16 vCPUs (AMD EPYC).", "r²SCAN single point with band energies, 6 runs (8 atoms): from 7 s (16 k-points, bands at 4 k-points) to 11 s (75 k-points, bands at 16 k-points) on 4 vCPUs, summing to 57 s.", "r²SCAN single point with band energies (128 atoms, 1 k-point, bands at 7 k-points): 87 s on 16 vCPUs (AMD EPYC).", "r²SCAN+SOC single point with band energies, 3 runs (8 atoms): from 11 s (32 k-points, bands at 9 k-points) to 18 s (16 k-points, bands at 4 k-points) on 4 vCPUs, summing to 46 s.", "The learned potential PET-MAD, first guess at the structure, which DFT may not use (8 atoms): 17 s on 4 vCPUs (AMD EPYC).", "The learned potential PET-MAD, relaxations of the shaken end members, with the choice of their supercell (128 atoms): 63 s on 4 vCPUs (Intel Xeon).", "HSE06 single point with band energies, 4 runs (8 atoms, bands at 4 k-points): from 24 s (75 k-points) to 31 s (5×5×5 k-mesh) on 16 vCPUs (AMD EPYC), summing to 1.7 min.", "icet and the learned potential PET-MAD, search for a special quasirandom structure, and its relaxation to start DFT from (128 atoms): 47 s on 4 vCPUs (Intel Xeon).", "HSE06 single point with unfolded bands (128 atoms, 1 k-point, bands at 4 k-points): 51 min on 32 vCPUs (AMD EPYC).", "Together these used 29 vCPU-hours.", "Of these, the runs added for a random alloy's supercell (methods run: r²SCAN, a learned potential, HSE06, r²SCAN+SOC) used 29 vCPU-hours.", "A calculation may also rest on runs that weren't added for it.", "Its runs, timed or not, include those on its pure end members."]}}